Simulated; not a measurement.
{"material": "Al0.67Sc0.33N with Y on 16.7% of the cation sites, as a (0001) film at -1% biaxial strain", "series": ["Wurtzites with 8 Y on cation sites, in a cell of 48 formula units, as a film at -1% strain: the host changes", "Al0.67Sc0.33N with 8 X on cation sites, in a cell of 48 formula units, as a film at -1% strain: the element X changes", "Al0.67Sc0.33N with n Y on cation sites, in a cell of 48 formula units, as a film at -1% strain: the number n changes", "Al0.67Sc0.33N with 8 Y on cation sites, in a cell of 48 formula units, as a film: the strain changes"], "method": "Plane-wave PAW DFT in our DFT code, with static nuclei, in a neutral periodic cell of 48 formula units, Al24Sc16Y8N48. Structures were searched with the learned potential PET-MAD, which also proposed the steps, and relaxed on r²SCAN+rVV10's forces at the k-point (¼, ¼, ¼). Values in r²SCAN, PBEsol and LDA are each relaxed again in that functional, on its own lattice, and HSE06's are single points on the r²SCAN+rVV10 structures. Energies, gaps and charges are taken on four k-points that include Γ, after a search for lower electronic states, which also tries spin in the main method, and in the others if the gap is narrow. A gap is between the last filled and the first empty level there, a defect's included. The smooth cutoff is centred at 570 eV, or 510 eV in HSE06. The film is a bulk cell with no surfaces, whose plane is held at this strain from the same composition's stress-free wurtzite phase (positive is tensile). Its height is free. The cations are in one fixed quasi-random arrangement. Coordinations are Hoppe's effective ones, with their weighted bond lengths. The dopants' and vacancies' sites aren't searched again in the reversed state, so it can differ in energy. Uniform reversal is a climbing elastic band on which the columns of atoms along c are held in step. The atoms are otherwise free. A barrier is its top over the starting state. That top wasn't tested for a second unstable direction, so a lower way may lie beside it. The polarisation is half the charge that a reversal moves along c, by Berry phases. Those phases, and the images' and the reversed state's energies, are at (¼, ¼, ¼). The steepest slope is the field along c at which the band's own path would run downhill throughout. Nothing is relaxed in a field, so it only estimates the intrinsic coercive field. Real films switch by nuclei and moving walls, at lower fields. The free path holds no atoms, and its barrier depends on the cell's size. It was searched with PET-MAD, on which its way between the saddles rests. The other methods have only the saddle that is highest in the main one.", "known_errors": ["The checks against measurements give mean differences, for r²SCAN+rVV10 unless another method is named. Our marks were set beforehand. A value's is in brackets, and changes between compositions or stresses have to be within 50% of their size, with 80% going the right way.", "The polarisation, against the remanent one of AlScN, AlBN, AlYN, AlGdN, GaScN and ZnMgO films: 7% off on 15 values (mark 10%); the changes are 37% off; 6 of 6 go the right way. This met our marks.", "The steepest slope of a uniform reversal's energy against its polarisation, in stress-free cells, against alloy films' coercive fields: 4.0 times as large on 9 values (mark 50%). This missed our marks. In clamped AlScN it's 6 times. Films switch by nuclei and moving walls.", "That slope's relative changes, against those of coercive fields: the changes are 39% off; 12 of 14 go the right way. This met our marks.", "Barriers have no measured values. Other dopants weren't checked, nor the effects of vacancies.", "VASP's r²SCAN+rVV10 differs by 1% on 6 barriers (of 228 meV per formula unit on average).", "In undoped crystals, on 24 barriers (of 409 meV per formula unit on average), the differences from the RPA are 3% for r²SCAN+rVV10, 4% for r²SCAN, 8% for PBEsol, 4% for LDA and 2% for HSE06.", "The free path is searched twice, the second time harder, and the lower sound one is kept. ", "Our DFT code warns that the Berry phases' mesh is coarse, but 2×2×4 k-points changed 7 polarisations by 0.2% at most.", "Another quasi-random arrangement of the dopants changed 12 uniform barriers by 4% on average, and 19 meV per formula unit at most."], "starting_state": {"r²SCAN+rVV10": {"a_A": 3.37, "c_A": 5.083, "c_over_a": 1.508, "mean_u": 0.4015, "least_and_most_buckling_of_a_column_A": [0.28, 0.68], "volume_per_cation_site_A3": 25.0, "by_element": {"Al": {"coordination": 3.9, "bond_A": 1.914, "bader_charge_e": 2.48}, "Sc": {"coordination": 4.0, "bond_A": 2.092, "bader_charge_e": 1.88}, "Y": {"coordination": 4.1, "bond_A": 2.223, "bader_charge_e": 1.96}, "N": {"coordination": 3.6, "bond_A": 1.986, "bader_charge_e": -2.19}}, "mean_stress_in_the_plane_GPa": -2.1}, "gap_eV": {"r²SCAN+rVV10": 3.19, "HSE06": 4.04}}, "uniform_reversal": {"by the layered hexagonal structure": {"motion": "Each buckled layer flattens, and buckles the other way.", "barrier_meV_per_formula_unit": {"r²SCAN+rVV10": 224.8, "r²SCAN": 239.2, "PBEsol": 177.9, "LDA": 167.8, "HSE06": 223.5}, "polarisation_uC_per_cm2": {"r²SCAN+rVV10": 97.2, "r²SCAN": 98.6, "PBEsol": 94.1, "LDA": 92.9}, "steepest_slope_as_a_field_there_and_back_MV_per_cm": {"r²SCAN+rVV10": [20.8, 21.2], "r²SCAN": [21.8, 22.4], "PBEsol": [17.6, 17.9], "LDA": [18.2, 17.9]}, "reversed_state's_energy_meV_per_formula_unit": {"r²SCAN+rVV10": -0.9, "r²SCAN": -1.0, "PBEsol": -0.5, "LDA": -0.2}, "r²SCAN+rVV10": {"anions'_mean_travel_against_the_cations_A": 1.003, "effective_charge_of_an_anion_over_that_travel_e": -3.03, "images": {"charge_switched_uC_per_cm2": [0.0, 1.6, 6.9, 16.7, 35.3, 63.0, 97.7, 132.8, 160.8, 178.5, 188.0, 192.5, 194.4], "energy_meV_per_formula_unit": [0.0, 3.1, 17.5, 48.7, 107.7, 183.6, 223.9, 182.1, 102.4, 45.1, 14.7, 2.3, -0.9], "largest_force_left_eV_per_A": 0.04}}, "top": {"r²SCAN+rVV10": {"a_A": 3.37, "c_A": 4.676, "c_over_a": 1.388, "mean_u": 0.5005, "least_and_most_buckling_of_a_column_A": [-0.01, 0.01], "volume_per_cation_site_A3": 23.0, "by_element": {"Al": {"coordination": 3.4, "bond_A": 1.867, "bader_charge_e": 2.5}, "Sc": {"coordination": 4.3, "bond_A": 2.073, "bader_charge_e": 1.86}, "Y": {"coordination": 4.5, "bond_A": 2.203, "bader_charge_e": 1.94}, "N": {"coordination": 3.4, "bond_A": 1.956, "bader_charge_e": -2.19}}, "mean_stress_in_the_plane_GPa": -20.5}, "gap_eV": {"r²SCAN+rVV10": 1.38, "HSE06": 2.06}}}}, "lowest_free_path_found": {"search": "PET-MAD relaxed 10 paths, towards 1 reversed state. The one that was kept, by its r²SCAN+rVV10 top, began as the route by the layered hexagonal structure, taken by single columns. It has 17 high summits in PET-MAD, of which r²SCAN+rVV10 refined 2.", "barrier_meV_per_formula_unit": {"r²SCAN+rVV10": 51.1, "r²SCAN": 49.6, "PBEsol": 47.4, "LDA": 48.2, "HSE06": 47.9}, "r²SCAN+rVV10": {"barrier_eV_per_cell": 2.45, "barrier_over_the_lowest_uniform_one": 0.23, "columns_at_the_top": {"under a fifth of the way": 9, "on their way": 2, "over four fifths of the way": 13}}, "top": {"r²SCAN+rVV10": {"a_A": 3.37, "c_A": 5.106, "c_over_a": 1.515, "mean_u": 0.5188, "least_and_most_buckling_of_a_column_A": [-0.7, 0.68], "volume_per_cation_site_A3": 25.11, "by_element": {"Al": {"coordination": 3.9, "bond_A": 1.905, "bader_charge_e": 2.48}, "Sc": {"coordination": 4.0, "bond_A": 2.086, "bader_charge_e": 1.87}, "Y": {"coordination": 4.1, "bond_A": 2.235, "bader_charge_e": 1.97}, "N": {"coordination": 3.5, "bond_A": 1.978, "bader_charge_e": -2.2}}, "mean_stress_in_the_plane_GPa": -3.6}, "gap_eV": {"r²SCAN+rVV10": 2.91, "HSE06": 3.7}}}, "changes": {"from": "Al0.67Sc0.33N with Y on 16.7% of the cation sites, as a (0001) film at 0% biaxial strain", "the barrier to uniform reversal by the layered hexagonal structure, in meV per formula unit": {"r²SCAN+rVV10": 49.9, "r²SCAN": 51.4, "PBEsol": 45.8, "LDA": 44.1, "HSE06": 51.5, "methods_agree_on_the_sign": "yes"}, "the barrier on the lowest free path found, in meV per formula unit": {"r²SCAN+rVV10": 5.5, "r²SCAN": 4.7, "PBEsol": 6.5, "LDA": 7.6, "HSE06": 4.8, "methods_agree_on_the_sign": "yes"}, "the polarisation that reverses by the layered hexagonal structure, in μC/cm²": {"r²SCAN+rVV10": 7.7, "r²SCAN": 7.2, "PBEsol": 8.6, "LDA": 9.1, "methods_agree_on_the_sign": "yes"}}, "r²SCAN+rVV10_structure_at_the_top_by_the_layered_hexagonal_structure": {"cell_A": [[10.11, 0.0, 0.0], [0.0, 11.674, 0.0], [0.0, 0.0, 9.353]], "fractional_positions": {"Al": "0.9984 0.0075 0.9949; 0.1664 0.2445 0.9773; 0.0036 0.1597 0.2166; 0.9937 0.0077 0.4565; 0.9952 0.1511 0.7341; 0.1629 0.9309 0.2273; 0.0145 0.5023 0.4681; 0.9852 0.6813 0.7310; 0.1555 0.9275 0.7252; 0.3399 0.1611 0.2209; 0.5118 0.4059 0.2342; 0.5111 0.2476 0.4713; 0.3475 0.5035 0.9775; 0.4799 0.7504 0.9843; 0.5000 0.9208 0.2105; 0.4817 0.7452 0.4659; 0.4972 0.9197 0.7432; 0.8484 0.2395 0.9953; 0.6679 0.1706 0.2122; 0.8357 0.2480 0.4523; 0.6745 0.1611 0.7403; 0.8262 0.9284 0.2175; 0.6772 0.4846 0.4655; 0.8366 0.9263 0.7360", "Sc": "0.1943 0.4071 0.2211; 0.0241 0.5026 0.9805; 0.1486 0.7617 0.9728; 0.1441 0.7668 0.4796; 0.3267 0.9965 0.9797; 0.4983 0.2497 0.9803; 0.3415 0.9899 0.4725; 0.3354 0.1583 0.7300; 0.5174 0.4028 0.7108; 0.3161 0.6726 0.2237; 0.3573 0.5103 0.4691; 0.3130 0.6794 0.7253; 0.6653 0.0066 0.9791; 0.8556 0.4048 0.2264; 0.8087 0.7644 0.9753; 0.6358 0.6612 0.2222", "Y": "0.1667 0.2373 0.4731; 0.1890 0.4188 0.7263; 0.9790 0.6752 0.2254; 0.6650 0.0124 0.4763; 0.8678 0.3971 0.7187; 0.6836 0.4879 0.9791; 0.8032 0.7531 0.4796; 0.6397 0.6616 0.7266", "N": "0.9949 0.0007 0.2206; 0.1729 0.2300 0.2217; 0.9790 0.1597 0.4604; 0.1750 0.4265 0.4694; 0.9965 0.9985 0.7315; 0.1483 0.2336 0.7301; 0.0079 0.1645 0.9919; 0.1980 0.4064 0.9808; 0.0264 0.4959 0.2151; 0.1555 0.7751 0.2267; 0.9851 0.6567 0.4775; 0.1533 0.9408 0.4677; 0.0235 0.5291 0.7335; 0.1362 0.7712 0.7250; 0.9768 0.6735 0.9786; 0.1505 0.9298 0.9851; 0.3363 0.0015 0.2239; 0.4981 0.2460 0.2182; 0.3643 0.1610 0.4803; 0.5199 0.4023 0.4732; 0.3285 0.9858 0.7290; 0.5160 0.2313 0.7331; 0.3234 0.1667 0.9706; 0.4930 0.4171 0.9728; 0.3664 0.5006 0.2344; 0.4791 0.7656 0.2132; 0.3178 0.6828 0.4728; 0.5053 0.8948 0.4743; 0.3689 0.5156 0.7143; 0.4743 0.7687 0.7380; 0.3206 0.6619 0.9779; 0.4993 0.9077 0.9801; 0.6596 0.0078 0.2195; 0.8397 0.2328 0.2192; 0.6732 0.1933 0.4597; 0.8544 0.4121 0.4643; 0.6642 0.9994 0.7366; 0.8367 0.2164 0.7296; 0.6819 0.1786 0.9925; 0.8720 0.3939 0.9796; 0.6740 0.4811 0.2294; 0.7924 0.7715 0.2215; 0.6208 0.6406 0.4649; 0.8479 0.9265 0.4699; 0.6870 0.4831 0.7159; 0.8268 0.7662 0.7343; 0.6362 0.6691 0.9808; 0.8416 0.9340 0.9843"}}, "run_times": ["one route's r²SCAN+rVV10 relaxations and elastic bands in our DFT code, with starts and steps from PET-MAD (96 atoms): 1,330 s on 8 vCPUs (AMD EPYC 9755).", "a search for paths with PET-MAD, and its r²SCAN+rVV10 saddles in our DFT code, 2 runs (96 atoms): 2,114 to 5,945 s each on 16 vCPUs (AMD EPYC 9755, Intel Xeon 6975P-C).", "r²SCAN+rVV10 single points in our DFT code, with a search for lower electronic states and Bader charges (96 atoms): 540 s on 8 vCPUs (AMD EPYC 9755).", "the phases, bands and saddle relaxed again in r²SCAN, in our DFT code, with steps from PET-MAD (96 atoms): 989 s on 8 vCPUs (AMD EPYC 9755).", "r²SCAN single points in our DFT code, with a search for lower electronic states (96 atoms): 229 s on 8 vCPUs (AMD EPYC 9755).", "the phases, bands and saddle relaxed again in PBEsol, in our DFT code, with steps from PET-MAD (96 atoms): 507 s on 8 vCPUs (AMD EPYC 9755).", "PBEsol single points in our DFT code, with a search for lower electronic states (96 atoms): 53 s on 8 vCPUs (AMD EPYC 9755).", "the phases, bands and saddle relaxed again in LDA, in our DFT code, with steps from PET-MAD (96 atoms): 600 s on 8 vCPUs (AMD EPYC 9755).", "LDA single points in our DFT code, with a search for lower electronic states (96 atoms): 63 s on 8 vCPUs (AMD EPYC 9755).", "HSE06 single points in our DFT code, with a search for lower electronic states (96 atoms): 60 s on one H100.", "r²SCAN+rVV10 single points in our DFT code, with a search for lower electronic states and Berry phases (96 atoms): 544 s on 8 vCPUs (AMD EPYC 9755).", "r²SCAN single points in our DFT code, with a search for lower electronic states and Berry phases (96 atoms): 499 s on 8 vCPUs (AMD EPYC 9755).", "PBEsol single points in our DFT code, with a search for lower electronic states and Berry phases (96 atoms): 110 s on 8 vCPUs (AMD EPYC 9755).", "LDA single points in our DFT code, with a search for lower electronic states and Berry phases (96 atoms): 196 s on 8 vCPUs (AMD EPYC 9755)."]}